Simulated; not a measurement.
{"formula": "La2GeSi", "space_group": "Pmc2_1", "property": "relaxed structure and formation energy", "method": {"name": "r²SCAN", "program": "dft", "known_error": "On alloys and other crystals with few anions or none in our tests, it missed measured formation enthalpies by 0.05 eV per atom and volumes by 1.5% on average. Its competing phases and elements may have used any of our builds. Put on one zero, their energies agreed within 0.13 meV per atom in nine of ten, but about one magnetic run in fifty ended in another state."}, "notes": ["A learned potential took the relaxation's first steps, and DFT finished it. No distortion of lower symmetry was looked for, except any that an order of spins or orbitals brings, so the crystal may be unstable against one.", "The hull is built from a list of measured and predicted phases of these elements, in the same method. Most of those were relaxed by a learned potential and then loosely by DFT, which in a few left the potential's cell as it was.", "The states at the Fermi level are averaged over about 0.1 eV.", "A label such as La1 counts that element's sites, in the structure's order.", "The formation energy is relative to double hcp La, diamond Ge and diamond Si."], "caution": "Some of these results are doubtful; see the notes after them.", "values": {"formation_energy_eV_per_atom": -0.858, "energy_above_hull_meV_per_atom": 29, "cohesive_energy_eV_per_atom": 4.96, "band_gap_eV": 0.0, "states_at_fermi_level_per_eV_per_atom": 0.72, "unenhanced_sommerfeld_coefficient_mJ_per_K2_per_mol_of_atoms": 1.69, "density_g_per_cm3": 5.95, "volume_Å3_per_atom": 26.43, "magnetic_order": "antiferromagnetic", "kind_of_order_is_decided_in_this_method": true, "net_moment_μB_per_formula_unit": 0.0, "dimensions_of_bonding": 3, "is_polar": true, "nearest_neighbours_Å": {"Ge–Si": 2.59, "La–Ge": 3.17, "La–Si": 3.17}, "neighbours": {"La1": "4 Si at 3.17 Å, 3 Ge (1 at 3.27, 1 at 3.32 and 1 at 3.33 Å) and 6 La (2 at 3.84, 2 at 3.87 and 2 at 3.94 Å)", "La2": "4 Ge at 3.17 Å, 3 Si (1 at 3.24, 1 at 3.33 and 1 at 3.34 Å) and 6 La (2 at 3.84, 2 at 3.87 and 2 at 3.94 Å)", "Ge": "2 Si at 2.59 Å (104° apart) and 7 La at 3.17 to 3.33 Å", "Si": "2 Ge at 2.59 Å (104° apart) and 7 La at 3.17 to 3.34 Å"}, "lowest_mixture_of_other_formulas": [{"formula": "La4Ge3", "space_group": "I-43d", "share_of_atoms": 0.5, "formation_energy_eV_per_atom": -0.974, "structure_is_by_analogy": true}, {"formula": "La3Si4", "space_group": "Immm", "share_of_atoms": 0.375, "formation_energy_eV_per_atom": -0.783, "structure_is_from": "Alexandria"}, {"formula": "La3Ge2Si2", "space_group": "C2/m", "share_of_atoms": 0.125, "formation_energy_eV_per_atom": -0.859, "structure_is_from": "Alexandria"}], "energy_above_that_mixture_meV_per_atom": 29}, "structure": {"cell": {"a": 4.083, "b": 6.105, "c": 8.484}, "sites": [["La", "2a", 0, 0.1335, 0], ["La", "2b", 0.5, 0.3632, 0.3604], ["Ge", "2a", 0, 0.371, 0.6469], ["Si", "2b", 0.5, 0.1277, 0.7148]], "relaxed_in": "r²SCAN", "before_relaxation": {"source": "a guess, made by putting other elements into another crystal's structure, and relaxing or resizing it with learned potentials", "space_group": "Pmc2_1", "cell": {"a": 4.084, "b": 6.063, "c": 8.434}, "sites": [["La", "2a", 0, 0.1289, 0], ["La", "2b", 0.5, 0.3615, 0.3565], ["Ge", "2a", 0, 0.3745, 0.6425], ["Si", "2b", 0.5, 0.1303, 0.7162]]}}, "notes_on_the_results": {"notes": ["Learned potentials relaxed some other structures of this formula and put them higher, and DFT didn't calculate them, so one may still be lower. The nearest is in space group Amm2, and is estimated to lie about 5 meV per atom higher.", "The relaxed crystal is itself among the listed phases, one built by analogy with a form of Ce₂GeSi.", "Only some starts reach its moments, and DFT often gives such a metal moments that the real one lacks, so this one's may not be real."]}, "run_times": {"relaxation_and_ground_state": ["The learned potential PET-MAD, first guess at the structure, which DFT may not use (8 atoms): 20 s on 4 vCPUs (AMD EPYC).", "r²SCAN single point, 8 runs (8 atoms): from 15 s (144 k-points, light settings) to 2.3 min (144 k-points, spin-polarised, light settings) on 4 vCPUs (Intel Xeon), summing to 9.0 min.", "r²SCAN single point, 4 runs (spin-polarised): from 30 s (16 atoms, 72 k-points, light settings) to 43 s (8 atoms, 420 k-points) on 16 vCPUs, summing to 2.3 min.", "r²SCAN relaxation, 2 runs (8 atoms, 200 k-points, 5 steps): 9 s and 41 s (spin-polarised) on 16 vCPUs.", "r²SCAN single point with band energies (8 atoms, 420 k-points, bands at 291 k-points, spin-polarised): 85 s on 16 vCPUs (Intel Xeon).", "Together these used 1.8 vCPU-hours."]}}